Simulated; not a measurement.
{"formula": "K2NiRh3F12", "space_group": "R-3m", "property": "relaxed structure and formation energy", "method": {"name": "r²SCAN+U (U = 2.4 eV on Ni)", "program": "dft", "known_error": "On oxides and halides with a U in our tests, it missed measured formation enthalpies by 0.03 eV per atom and volumes by 1% on average. Its competing phases and elements may have used any of our builds. Put on one zero, their energies agreed within 0.13 meV per atom in nine of ten, but about one magnetic run in fifty ended in another state."}, "notes": ["A learned potential took the relaxation's first steps, and DFT finished it. No distortion of lower symmetry was looked for, except any that an order of spins or orbitals brings, so the crystal may be unstable against one.", "The hull is built from a list of measured and predicted phases of these elements, in the same method. Most of those were relaxed by a learned potential and then loosely by DFT, which in a few left the potential's cell as it was.", "The energies of the metals with a U, and of O₂, F₂ and Cl₂, each have a shift that is fitted to measured formation enthalpies.", "In our tests on fluorides of Cr and Co, the method favoured the metal's higher valence by about 0.2 eV per metal atom, which bears on the energy above the hull.", "The states at the Fermi level are averaged over about 0.1 eV.", "A label such as F1 counts that element's sites, in the structure's order.", "The formation energy is relative to bcc K, Ni's fitted energy, fcc Rh and F₂'s fitted energy.", "Our list of phases has no other structure of this formula, so none was compared.", "r²SCAN+U can choose the wrong magnetic order, or give one to a crystal that really has none."], "caution": "Some of these results are doubtful; see the notes after them.", "structure": {"cell": {"a": 7.422, "c": 17.764}, "sites": [["K", "6c", 0, 0, 0.3363], ["Ni", "3a", 0, 0, 0], ["Rh", "9d", 0.5, 0, 0.5], ["F", "18h", 0.1323, 0.8677, 0.9423], ["F", "18h", 0.1309, 0.8691, 0.1986]], "relaxed_in": "r²SCAN+U (U = 2.4 eV on Ni)", "before_relaxation": {"source": "a calculated one from the Alexandria database", "space_group": "R-3m", "cell": {"a": 7.461, "c": 17.924}, "sites": [["K", "6c", 0, 0, 0.3569], ["Ni", "3a", 0, 0, 0], ["Rh", "9d", 0.5, 0, 0.5], ["F", "18h", 0.1345, 0.8655, 0.9433], ["F", "18h", 0.136, 0.864, 0.1973]]}}, "values": {"formation_energy_eV_per_atom": -2.123, "energy_above_hull_meV_per_atom": 60, "band_gap_eV": 0.0, "states_at_fermi_level_per_eV_per_atom": 0.25, "unenhanced_sommerfeld_coefficient_mJ_per_K2_per_mol_of_atoms": 0.6, "density_g_per_cm3": 3.96, "volume_Å3_per_atom": 15.69, "magnetic_order": "ferromagnetic", "kind_of_order_is_decided_in_this_method": true, "net_moment_μB_per_formula_unit": 1.0, "dimensions_of_bonding": 3, "is_polar": false, "nearest_neighbours_Å": {"Rh–F": 1.98, "Ni–F": 1.99, "K–F": 2.8}, "neighbours": {"K": "6 F (3 at 2.80 and 3 at 2.97 Å) [3 more F at 3.50 Å]", "Ni": "6 F at 1.99 Å [NiF₆ octahedron, angles 84 to 96°]", "Rh": "6 F (2 at 1.98 and 4 at 2.03 Å) [RhF₆ octahedron, angles 83 to 97°]", "F1": "1 Rh at 1.98 Å, 1 Ni at 1.99 Å (Rh–F–Ni 134°) and 1 K at 2.80 Å", "F2": "2 Rh at 2.03 Å (132° apart) and 1 K at 2.97 Å"}, "shortest_distances_of_other_pairs_Å": {"Ni–Rh": 3.65, "K–Rh": 3.7, "Rh–Rh": 3.71}, "lowest_mixture_of_other_formulas": [{"formula": "RhF3", "space_group": "R-3c", "share_of_atoms": 0.459, "formation_energy_eV_per_atom": -1.827, "structure_is_from": "the Materials Project"}, {"formula": "KNiF3", "space_group": "Pm-3m", "share_of_atoms": 0.278, "formation_energy_eV_per_atom": -2.675, "structure_is_from": "the Materials Project"}, {"formula": "K5Rh3F14", "space_group": "P4/mnc", "share_of_atoms": 0.244, "formation_energy_eV_per_atom": -2.459, "structure_is_by_analogy": true}, {"formula": "Rh", "share_of_atoms": 0.018}], "energy_above_that_mixture_meV_per_atom": 60}, "notes_on_the_results": {"notes": ["Through its 6 F, Ni shares corners with 6 Rh. Through its 6 F, Rh shares corners with 2 Ni and 4 Rh (Rh–F–Rh 132°). That count leaves out K.", "Occupations of the d shells' natural orbitals, out of 1 for each spin, with U = 2.4 eV on Ni: Ni, majority 1.00 × 3, 0.99 × 2 and minority 1.00 × 2, 0.99, 0.11 × 2.", "The electrons with a U may settle in several states, and this is the lowest that a search found in this cell.", "Its Fermi level lies about 0.1 eV above a gap of about 1.0 eV, with 1 electron between them for every 18 atoms.", "The crystal comes out as a metal with its U, which suits insulators: a U favours moments, and an order of charges or orbitals that would open a gap can be missed."]}, "run_times": {"relaxation_and_ground_state": ["The learned potential PET-OMat, first guess at the structure, which DFT may not use (18 atoms): 7 s on 4 vCPUs (AMD EPYC).", "r²SCAN+U single point, 13 runs (18 atoms): from 12 s (4×4×4 k-mesh, light settings) to 39 s (50 k-points, spin-polarised, light settings) on 4 vCPUs (Intel Xeon), summing to 5.2 min.", "r²SCAN+U single point, 13 runs (spin-polarised): from 12 s (18 atoms, 4×4×4 k-mesh, light settings) to 3.0 min (36 atoms, 200 k-points) on 16 vCPUs (Intel Xeon), summing to 8.0 min.", "r²SCAN+U search for the lowest filling of the orbitals, 2 runs (18 atoms, 2×2×2 k-mesh, spin-polarised, light settings): 19 to 46 s each on 4 vCPUs (Intel Xeon).", "r²SCAN+U relaxation (18 atoms, 5×5×5 k-mesh, spin-polarised, 8 steps): 31 s on 16 vCPUs (Intel Xeon).", "r²SCAN+U single point with band energies, 2 runs (18 atoms, 400 k-points, spin-polarised): 29 s (bands at 12 k-points) and 40 s (bands at 101 k-points) on 16 vCPUs (Intel Xeon).", "Together these used 3.0 vCPU-hours."]}}